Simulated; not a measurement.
{"formula": "Cu9O2(SeO3)4Cl6", "space_group": "P1", "property": "altermagnetism and spin splitting", "method": {"name": "r²SCAN+U (U = 3 eV on Cu)", "program": "dft", "known_error": "Its classing of a given order agreed with a second analysis for all 137 antiferromagnets in our tests, so it is as sure as the calculated order and structure."}, "notes": ["These values belong to the calculated collinear order, which may well not be the real one, and another order would have others.", "The remaining notes are on the crystal's structure and ground state.", "The crystal's structure is within 0.1 Å of space group P-1.", "In our tests on ten oxides and oxychlorides of divalent Cu, the gap in r²SCAN with a U missed measured ones by 0.4 eV on average, and was from 1.0 too narrow to 0.4 too wide.", "r²SCAN+U can choose the wrong magnetic order, or give one to a crystal that really has none.", "With a U, an order of the d orbitals can distort a crystal far more than it really does."], "caution": "The crystal's structure or ground state is in some doubt; see the notes after the results.", "values": {"is_altermagnet": false, "largest_spin_moment_within_a_sphere_μB": 0.71}, "structure": {"cell": {"a": 6.291, "b": 8.148, "c": 11.67, "alpha": 88.86, "beta": 75.31, "gamma": 67.31}, "sites": [["Cu", "1a", 0, 0, 0], ["Cu", "1a", 0.002, 0.9983, 0.5007], ["Cu", "1a", 0.059, 0.355, 0.5913], ["Cu", "1a", 0.1762, 0.9488, 0.7116], ["Cu", "1a", 0.4372, 0.3362, 0.7663], ["Cu", "1a", 0.5011, 0.0004, 0.5003], ["Cu", "1a", 0.5618, 0.6645, 0.2344], ["Cu", "1a", 0.8236, 0.0517, 0.288], ["Cu", "1a", 0.9448, 0.6457, 0.4092], ["Se", "1a", 0.121, 0.6424, 0.1391], ["Se", "1a", 0.2279, 0.2242, 0.3003], ["Se", "1a", 0.7719, 0.7762, 0.7005], ["Se", "1a", 0.8775, 0.3577, 0.8614], ["Cl", "1a", 0.2011, 0.755, 0.8582], ["Cl", "1a", 0.3817, 0.2498, 0.949], ["Cl", "1a", 0.4443, 0.7011, 0.4363], ["Cl", "1a", 0.5526, 0.3002, 0.5643], ["Cl", "1a", 0.6183, 0.7504, 0.0515], ["Cl", "1a", 0.7994, 0.2452, 0.1418], ["O", "1a", 0.0188, 0.8697, 0.136], ["O", "1a", 0.0775, 0.3838, 0.4181], ["O", "1a", 0.085, 0.0833, 0.3392], ["O", "1a", 0.1146, 0.3751, 0.7534], ["O", "1a", 0.1658, 0.0993, 0.5788], ["O", "1a", 0.284, 0.6105, 0.2397], ["O", "1a", 0.4793, 0.0997, 0.3419], ["O", "1a", 0.521, 0.8991, 0.6581], ["O", "1a", 0.7153, 0.3897, 0.7605], ["O", "1a", 0.8358, 0.9015, 0.4211], ["O", "1a", 0.884, 0.626, 0.2475], ["O", "1a", 0.9116, 0.9193, 0.6625], ["O", "1a", 0.9245, 0.6172, 0.5826], ["O", "1a", 0.9812, 0.1303, 0.864]], "relaxed_in": "r²SCAN+U (U = 3 eV on Cu)", "starting_structure": "a measured one from the Crystallography Open Database"}, "ground_state": {"method": "r²SCAN+U", "program": "dft", "energy_above_hull_meV_per_atom": 2, "magnetic_order": "antiferromagnetic", "kind_of_order_is_decided_in_this_method": false}, "notes_on_the_results": {"notes": ["In the calculated order, spins are opposed in all of the Cu6–Cu8 pairs at 2.91 Å and in all of the Cu4–Cu6 pairs at 2.92 Å. An element's sites are numbered as they come in the structure. The real crystal's pattern can be another.", "It isn't an altermagnet, since a translation takes one spin's atoms to the other's, which makes the two spins' bands the same at every k-point. None of the orders that were searched is one.", "The remaining notes are on the crystal's structure and ground state.", "The crystal's relaxation began in space group C2/m with 33 atoms in the primitive cell, and didn't keep that symmetry.", "The magnetic order is undecided, since the lowest states are too close to rank with confidence.", "In rougher runs, whose k-points may differ, another magnetic order lies only 1.5 meV per Cu above the one that is given, and has a gap in r²SCAN+U that is about 0.3 eV narrower."]}}